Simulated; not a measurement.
{"formula": "In4Se3", "space_group": "Pnnm", "property": "point defect", "of": {"defect": "Sb on Se's site", "site": ["Se", "4g", 0.3484, 0.0957, 0]}, "method": {"name": "DD-RSH-CAM supercell at one k-point, with the atoms held where r²SCAN+rVV10 left them after a search in PBEsol, and corrected for its size", "program": "VASP 6.6.1, with our DFT code for the band gap and the permittivities, and pydefect 0.10.1 for the correction", "known_error": "Four deep acceptors' levels were 0.4 to 1.2 eV deeper than measured."}, "notes": ["Those differ slightly, which adds to the error of any difference between the runs, and can by itself fail a check.", "Only the nearest neighbours are listed, so longer bonds may be left out."], "caution": "Some of these results are doubtful; see the notes after them.", "values": {"host_band_gap_eV": 0.59}, "structure": {"cell": {"a": 12.369, "b": 15.302, "c": 4.099}, "sites": [["In", "4g", 0.0251, 0.1865, 0], ["In", "4g", 0.1048, 0.4253, 0], ["In", "4g", 0.1434, 0.0327, 0], ["In", "4g", 0.1607, 0.7099, 0], ["Se", "4g", 0.3432, 0.4241, 0], ["Se", "4g", 0.3484, 0.0957, 0], ["Se", "4g", 0.3609, 0.7704, 0]], "relaxed_in": "r²SCAN+rVV10", "starting_structure": "a calculated one from the Materials Project"}, "ground_state": {"method": "r²SCAN+rVV10", "program": "our DFT code", "energy_above_hull_meV_per_atom": 9, "magnetic_order": "none"}, "notes_on_the_results": {"notes": ["Charges from +1 to −1 were calculated, in a supercell of 84 atoms whose images lie 12.3 Å apart. There, at one mean-value k-point, away from Γ, VASP relaxed twelve defect structures with PBEsol, and then, with r²SCAN+rVV10, the best at each charge that the defect held. A relaxation stops, often at its first step in the second functional, once it is predicted to gain under 4 meV more in the first or 8 meV in the second, and that gain is counted. One that runs out of steps may have up to 50 meV left. The size correction (after Kumagai and Oba) uses a static permittivity of 22 to 31 by axis, from our DFT code's perturbation theory with r²SCAN. That functional gives this crystal a direct gap of only 0.44 eV, so the permittivity is a rough one, from a coarse k-mesh that avoids the points of high symmetry. Of three sites it is on the one that is lowest at a charge of −1, by 0.09 and 0.20 eV in PBEsol. Its other charges were started only there, and on another site its levels may differ.", "VASP then ran DD-RSH-CAM on three of the defect's structures and on the perfect cell, with the atoms held. Those are the states that were stable in r²SCAN or might become so, and the hybrid hasn't tested any other charge. The valence-band top is the perfect cell's highest level, moved by r²SCAN's step from its k-point to the true top, and the gap of 0.6 eV is DD-RSH-CAM's by our DFT code. DD-RSH-CAM's share of exact exchange falls from 100% at short range to 8% at long range, which is the inverse of the crystal's electronic permittivity, and is half way between at 0.4 Å.", "A carrier is widely spread in the hybrid. In so small a cell its exchange with itself and the size correction then make its level too deep, so that isn't settled.", "As the Fermi level rises through the gap, the defect's charge seems to go from +1 to −1. (+1/−1) isn't settled, and came out 0.09 eV above the valence-band top and 0.50 eV below the conduction-band bottom. It takes more than one electron at once, but there the charge 0 lies 0.03 eV higher, so near that a negative U isn't shown.", "Counting from the valence-band top, the study from r²SCAN+rVV10's energies, in HSE06's gap of 0.6 eV, has (0/−1) shallow, under 0.01 eV from the valence-band top by a hydrogen-like model.", "At a charge of −1, it has 5 In at 2.82 to 3.24 Å, where Se had 5 In at 2.70 to 3.37 Å, and lies 0.4 Å off the site. At a charge of +1, it has 6 In at 2.85 to 3.46 Å, where Se had 4 In at 2.70 to 3.37 Å, and lies 0.6 Å off the site, and one In atom has moved 0.8 Å off its site.", "At a charge of +1 a carrier has a wide orbital, which in so small a cell gains up to 0.11 eV too much by exchange with itself, so it may be bound that much less.", "The remaining notes are on the crystal's structure and ground state.", "In r²SCAN+rVV10, a gap as narrow as this crystal's is often half the real one, or less."]}, "run_times": {"this_property": ["Our DFT code, r²SCAN DFPT permittivity and Born charges with their ground state (28 atoms, 60 k-points, further k-points of its own for the field's response): 8.3 min on 16 vCPUs (Intel Xeon).", "Our DFT code, RPA@r²SCAN dielectric matrix at one q-point with its ground state (28 atoms, 2 k-points, 3,236 empty bands, 100 eV screening cutoff): 5.5 min on 16 vCPUs (AMD EPYC).", "Our DFT code, DD-RSH-CAM single point (28 atoms, 12 k-points): 4.2 min on 32 vCPUs (AMD EPYC).", "Our DFT code, DD-RSH-CAM's screened stand-in single point with band energies (28 atoms, 12 k-points, bands at 3 k-points): 8.7 min on 32 vCPUs (Intel Xeon).", "Our DFT code, r²SCAN single point (28 atoms, 12 k-points): 23 s on 4 vCPUs (AMD EPYC).", "Our DFT code, r²SCAN single point (28 atoms, 60 k-points): 19 s on 16 vCPUs (AMD EPYC).", "Our DFT code, r²SCAN single point with band energies, 4 runs (28 atoms, 32 k-points): from 16 s (bands at 7 k-points) to 42 s (bands at 70 k-points) on 16 vCPUs (AMD EPYC), summing to 95 s.", "Our DFT code, r²SCAN single point with band energies (28 atoms, 24 k-points, bands at 4 k-points): 49 s on 4 vCPUs (Intel Xeon Platinum 8488C).", "Our DFT code, HSE06 single point with band energies (28 atoms, 12 k-points, bands at 3 k-points): 3.5 min on 32 vCPUs (Intel Xeon).", "Our DFT code, r²SCAN DFPT permittivity and Born charges with their ground state (28 atoms, 12 k-points): 12 min on 16 vCPUs (AMD EPYC).", "Our DFT code, r²SCAN DFPT Γ-point phonons with their ground state (28 atoms, 12 k-points): 4.1 min on one H100 GPU.", "pydefect, finite-size charge corrections, 14 runs: 2 to 4 s each on 4 vCPUs, summing to 34 s.", "Its runs, timed or not, include those on the perfect crystal, and the semilocal search for the defect's structures."]}}